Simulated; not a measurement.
{"formula": "CaLaMgZn", "space_group": "F-43m", "property": "relaxed structure and formation energy", "method": {"name": "r²SCAN", "program": "dft", "known_error": "On alloys and other crystals with few anions or none in our tests, it missed measured formation enthalpies by 0.05 eV per atom and volumes by 1.5% on average. Its competing phases and elements may have used any of our builds. Put on one zero, their energies agreed within 0.13 meV per atom in nine of ten, but about one magnetic run in fifty ended in another state."}, "notes": ["A learned potential took the relaxation's first steps, and DFT finished it. No distortion of lower symmetry was looked for, except any that an order of spins or orbitals brings, so the crystal may be unstable against one.", "The hull is built from a list of measured and predicted phases of these elements, in the same method. Most of those were relaxed by a learned potential and then loosely by DFT, which in a few left the potential's cell as it was.", "The states at the Fermi level are averaged over about 0.1 eV.", "Our list of phases has no other structure of this formula, so none was compared."], "values": {"formation_energy_eV_per_atom": -0.176, "energy_above_hull_meV_per_atom": 45, "cohesive_energy_eV_per_atom": 2.47, "band_gap_eV": 0.0, "states_at_fermi_level_per_eV_per_atom": 0.88, "unenhanced_sommerfeld_coefficient_mJ_per_K2_per_mol_of_atoms": 2.08, "density_g_per_cm3": 3.96, "volume_Å3_per_atom": 28.19, "magnetic_order": "none", "dimensions_of_bonding": 3, "is_polar": false, "nearest_neighbours_Å": {"Ca–Mg": 3.32, "Ca–Zn": 3.32, "La–Mg": 3.32}, "neighbours": {"Ca": "4 Mg at 3.32 Å, 4 Zn at 3.32 Å and 6 La at 3.83 Å", "La": "4 Mg at 3.32 Å, 4 Zn at 3.32 Å and 6 Ca at 3.83 Å", "Mg": "4 Ca at 3.32 Å and 4 La at 3.32 Å", "Zn": "4 Ca at 3.32 Å and 4 La at 3.32 Å"}, "shortest_distances_of_other_pairs_Å": {"Mg–Zn": 3.83}, "lowest_mixture_of_other_formulas": [{"formula": "CaLaMg2", "space_group": "Fm-3m", "share_of_atoms": 0.5, "formation_energy_eV_per_atom": -0.12, "structure_is_from": "the Materials Project"}, {"formula": "CaLaZn2", "space_group": "Fm-3m", "share_of_atoms": 0.5, "formation_energy_eV_per_atom": -0.322, "structure_is_from": "the Materials Project"}], "energy_above_that_mixture_meV_per_atom": 45}, "structure": {"cell": {"a": 7.669}, "sites": [["Ca", "4a", 0, 0, 0], ["La", "4b", 0.5, 0.5, 0.5], ["Mg", "4c", 0.25, 0.25, 0.25], ["Zn", "4d", 0.75, 0.75, 0.75]], "relaxed_in": "r²SCAN", "before_relaxation": {"source": "a calculated one from the Alexandria database", "space_group": "F-43m", "cell": {"a": 7.676}, "sites": [["Ca", "4a", 0, 0, 0], ["La", "4b", 0.5, 0.5, 0.5], ["Mg", "4c", 0.25, 0.25, 0.25], ["Zn", "4d", 0.75, 0.75, 0.75]]}}, "notes_on_the_results": {"notes": ["The formation energy is relative to fcc Ca, double hcp La, hcp Mg and hcp Zn.", "No lower state came from starting with parallel or opposed spins."]}, "run_times": {"relaxation_and_ground_state": ["The learned potential PET-MAD, first guess at the structure, which DFT may not use (4 atoms): 12 s on 4 vCPUs (AMD EPYC).", "r²SCAN single point, 9 runs: from 9 s (4 atoms, 7×7×7 k-mesh, light settings) to 27 s (8 atoms, 216 k-points, spin-polarised, light settings) on 4 vCPUs (Intel Xeon), summing to 2.1 min.", "r²SCAN relaxation, 2 runs (4 atoms): 12 s (7×7×7 k-mesh, 4 steps) and 24 s (12×12×12 k-mesh, 3 steps) on 4 vCPUs (Intel Xeon).", "r²SCAN single point with band energies (4 atoms, 432 k-points, bands at 72 k-points): 13 s on 4 vCPUs (Intel Xeon).", "Together these used 13 vCPU-minutes."]}}